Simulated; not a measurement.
{"formula": "Sr2Bi2O5", "space_group": "Pnma", "property": "an insulator's gap by GW with its levels iterated, and r²SCAN's screening held", "method": {"name": "evGW₀, starting from the crystal as relaxed in r²SCAN", "program": "VASP 6.6.1; our DFT code", "as_run": ["evGW₀, by VASP on top of our DFT code's G₀W₀, on the structure that r²SCAN relaxed in our DFT code, without spin–orbit coupling or phonons. The levels in G are iterated, while the orbitals and the screening stay r²SCAN's."], "by_quantity": ["band gap, least direct gap: evGW₀"], "in_general": "The quasiparticle levels are put back into the Green's function until they reproduce themselves, while the orbitals and the screening stay r²SCAN's. That suits s and p semiconductors, and fails where r²SCAN's bands are poor. Spin–orbit coupling and phonons are left out. On nine simple solids it missed measured gaps, with phonons' effect removed, by 0.1 eV on average and 0.4 at worst. Our DFT code calculates the first step and VASP the further cycles. Our own scripts extrapolate the first step in plane waves and k-points, add the cycles' change, and interpolate onto denser bands.", "caveats": ["It has also been described in Cmcm. This is the ordered structure in its subgroup Pnma."]}, "notes": ["evGW₀, by VASP on top of our DFT code's G₀W₀, on the structure that r²SCAN relaxed in our DFT code, without spin–orbit coupling or phonons. The levels in G are iterated, while the orbitals and the screening stay r²SCAN's."], "structure": {"cell": {"a": 14.389, "b": 6.184, "c": 7.671}, "sites": [["Sr", "4c", 0.0533, 0.25, 0.1233], ["Sr", "4c", 0.0661, 0.25, 0.6267], ["Bi", "4c", 0.3089, 0.25, 0.3691], ["Bi", "4c", 0.3162, 0.25, 0.8837], ["O", "4c", 0.2582, 0.25, 0.6283], ["O", "8d", 0.0863, 0.5102, 0.3674], ["O", "8d", 0.0928, 0.511, 0.8821]], "relaxed_in": "r²SCAN", "starting_structure": "a calculated one from the Materials Project"}, "values": {"band_gap_by_evGW₀_in_eV": 4.16, "least_direct_gap_by_evGW₀_in_eV": 4.21}, "notes_on_the_results": {"notes": ["Band gap by evGW₀: 4.16 eV, indirect, from Γ to a point near k = (0, 0.27, 0). At their nearest, the two edges' k-points lie 0.28 Å⁻¹ apart. The least direct gap is 4.21 eV, at Γ. Other k-points, in another valley or along a flat band, lie so near an edge in energy that whether the gap is direct is too close to tell. Taken at face value, the conduction band is 0.05 eV higher at Γ than at a point near k = (0, 0.27, 0). Here k is in the reciprocal axes of the conventional cell.", "Between the two edge states r²SCAN gives a gap of 2.67 eV, one step of GW from it gives 3.98 and evGW₀ gives 4.16.", "One step keeps only the share Z of the correction, 0.77 at the top and 0.81 at the bottom, and iterating the levels restores part of the rest.", "Convergence: the first step is our DFT code's, extrapolated in its k-mesh and basis, with a remainder that is fitted to higher cutoffs in small cells. What the cycles add to it is VASP's, on 2 k-points with the screening cut off at 100 eV. The numerical error is about ±0.14 eV, its largest part from the first step's extrapolations.", "Spin–orbit coupling narrows r²SCAN's gap by 0.06 eV, which isn't included."], "on_the_method": {"caveats": ["The numerical error is about ±0.14 eV, its largest part from the first step's extrapolations."], "uncertainty_of_the_calculation": {"band gap": "0.14 eV"}}}, "run_times": {"this_calculation": ["Our DFT code, G₀W₀@r²SCAN quasiparticle energies with their ground state, 3 runs (36 atoms): from 46 s (4 k-points, 1,710 bands, 100 eV screening cutoff) to 3.3 min (8 k-points, 1,710 bands, 100 eV screening cutoff) on 16 vCPUs (AMD EPYC), summing to 6.1 min.", "Our DFT code, G₀W₀@r²SCAN quasiparticle energies with their ground state (36 atoms, 2 k-points, 1,710 bands, 100 eV screening cutoff): 84 s on 4 vCPUs (AMD EPYC).", "Our DFT code, G₀W₀@r²SCAN quasiparticle energies with their ground state, 2 runs (36 atoms, 2 k-points): 2.2 min (3,477 bands, 165 eV screening cutoff) and 6.2 min (6,691 bands, 260 eV screening cutoff) on 60 vCPUs (AMD EPYC).", "Our DFT code, r²SCAN single point with band energies, 2 runs (36 atoms, 18 k-points): 17 s (bands at 1 k-point) and 18 s (bands at 2 k-points) on 4 vCPUs (AMD EPYC).", "Our DFT code, r²SCAN+SOC single point with band energies (36 atoms, 18 k-points, with a search for the band edges over many further k-points): 46 s on 16 vCPUs (AMD EPYC)."]}}